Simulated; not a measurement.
{"formula": "Bi2O2(SO4)", "space_group": "C2/c", "property": "point defect", "of": {"defect": "interstitial O"}, "method": {"name": "HSE06 supercell at one k-point, with the atoms held where r²SCAN left them after a search in PBEsol, and corrected for its size", "program": "VASP 6.6.1, with our DFT code for the band gap and the permittivities, and pydefect 0.10.1 for the correction", "known_error": "This sort of defect wasn't checked systematically, but donors' levels deeper than 0.1 eV were 0.3 eV from measured ones on average, and anion vacancies' 0.5 eV."}, "notes": ["Charges from +2 to −2 were calculated, in a supercell of 90 atoms whose images lie 9.5 Å apart. There, at one mean-value k-point, away from Γ, VASP relaxed 17 defect structures with PBEsol, and then, with r²SCAN, the best at each charge that the defect held. A relaxation stops, often at its first step in the second functional, once it is predicted to gain under 4 meV more in the first or 8 meV in the second, and that gain is counted. One that runs out of steps may have up to 50 meV left. The size correction (after Kumagai and Oba) uses a static permittivity of 23 to 59 by axis.", "Each charge's spin was chosen in PBEsol, at a k-point that splits degenerate levels, so a higher one may be the true one. Only its likeliest places were calculated, so a lower one may have been missed. Only the nearest neighbours are listed, so longer bonds may be left out.", "In such a compound of Bi, HSE06's gap may be too wide as well as too narrow, and the levels' depths err with it.", "The remaining notes are on the crystal's structure and ground state.", "With spin–orbit coupling a gap in r²SCAN is usually too narrow, so it needn't be nearer the real one than the gap without."], "caution": "Some of these results are doubtful; see the notes after them.", "values": {"host_band_gap_eV": 4.04, "stable_charges": [2, 0, -2], "further_charges_may_be_stable": true, "transition_levels": [{"charges": "+2/0", "above_valence_band_eV": 0.34, "below_conduction_band_eV": 3.7}, {"charges": "0/-2", "above_valence_band_eV": 1.8, "below_conduction_band_eV": 2.24}]}, "structure": {"cell": {"a": 14.227, "b": 4.229, "c": 8.191, "beta": 106.66}, "sites": [["Bi", "8f", 0.1678, -0.0115, 0.0833], ["S", "4e", 0, 0.4499, 0.25], ["O", "8f", 0.0084, 0.246, 0.4006], ["O", "8f", 0.09, 0.3561, 0.7826], ["O", "8f", 0.248, 0.4735, 0.622]], "relaxed_in": "r²SCAN", "starting_structure": "a calculated one from the Open Quantum Materials Database"}, "ground_state": {"method": "r²SCAN", "program": "our DFT code", "energy_above_hull_meV_per_atom": 0, "magnetic_order": "none"}, "notes_on_the_results": {"notes": ["VASP then ran HSE06 on five of the defect's structures and on the perfect cell, with the atoms held. Those are the states that were stable in r²SCAN or might become so, and the hybrid hasn't tested any other charge. The valence-band top is the perfect cell's highest level, moved by r²SCAN's step from its k-point to the true top, and the gap of 4.0 eV is HSE06's by our DFT code. These values leave out spin–orbit coupling, which narrows the ground state's gap by 0.65 eV.", "As the Fermi level rises through the gap, the defect's charge goes from +2 to 0, then −2. (+2/0) lies 0.34 eV above the valence-band top and 3.70 eV below the conduction-band bottom. It takes more than one electron at once, but there the charge +1 lies 0.01 eV higher, so near that a negative U isn't shown. (0/−2) lies 1.80 eV above the valence-band top and 2.24 eV below the conduction-band bottom. It takes more than one electron at once (negative U), and there the charge −1 lies 0.34 eV higher.", "Counting from the valence-band top, the study from r²SCAN's energies, in the same gap, has (+2/+1) at 0.46 eV; (+1/0) at 0.58 eV; (0/−2) at 1.78 eV.", "At a charge of −2, it has 3 Bi at 2.19 Å and 4 O at 2.39 to 2.66 Å, and one O atom has moved 1.0 Å away from it. At a charge of 0, it has 1 O at 1.49 Å, and one O atom has moved 0.8 Å away from it. At a charge of +2, with two unpaired electrons and 58% of the atoms' spin on two O, it has 1 O at 1.32 Å.", "At a charge of +2, HSE06 leaves a force of 1.6 eV/Å, net of any in the perfect cell, on an atom, so that state might gain up to some tenths of an eV by relaxing.", "The remaining notes are on the crystal's structure and ground state.", "Without spin–orbit coupling, a wide gap in r²SCAN of an oxide of Bi is typically within about 10% of the measured edge of absorption."]}, "run_times": {"this_property": ["Our DFT code, r²SCAN single point (18 atoms, 36 k-points): 14 s on 4 vCPUs (Intel Xeon Platinum 8259CL).", "Our DFT code, HSE06 single point with band energies (18 atoms, 25 k-points, bands at 5 k-points): 57 s on 16 vCPUs (AMD EPYC).", "Our DFT code, r²SCAN single point with band energies (18 atoms, 80 k-points, bands at 4 k-points): 14 s on 4 vCPUs (AMD EPYC).", "Our DFT code, r²SCAN DFPT Γ-point phonons, permittivity and Born charges with their ground state (18 atoms, 36 k-points, further k-points of its own for the field's response): 30 s on 16 vCPUs (AMD EPYC).", "Our DFT code, r²SCAN DFPT Γ-point phonons with their ground state (18 atoms, 144 k-points): 60 s on 16 vCPUs (AMD EPYC).", "pydefect, finite-size charge corrections, 21 runs: 2 to 4 s each on 4 vCPUs, summing to 50 s.", "Its runs, timed or not, include those on the perfect crystal, and the semilocal search for the defect's structures."]}}